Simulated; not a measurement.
{"formula": "SiC", "space_group": "F-43m", "property": "sound speeds, the Debye temperature, and rough estimates of the thermal conductivity", "method": {"name": "Christoffel's equation for sound, starting from the crystal as relaxed in r²SCAN+D4", "program": "dft", "run_in": "r²SCAN+D4", "by_quantity": ["Debye temperature, longitudinal speed of sound, transverse speed of sound: r²SCAN+D4, from the elastic constants"], "in_general": "The elastic constants, from strained cells in the ground state's own method, give the speeds and the Debye temperature. Cahill's model gives the conductivity of a glass, and Slack's formula a rough one for the crystal, with no scattering calculated and the anharmonicity guessed from Poisson's ratio. In our test on 51 measured crystals, with r²SCAN's elastic constants, Slack's was typically off by a factor of 2.6, either way. The ground state's own program gives the stresses. Our own scripts fit the elastic constants to them, and apply the published formulas."}, "values": {"longitudinal_sound_speed_of_a_polycrystal_in_km/s": 12.45, "shear_sound_speed_of_a_polycrystal_in_km/s": 7.94, "Debye_mean_of_the_sound_speeds_in_km/s": 8.65, "highest_sound_speed_in_any_direction_in_km/s": 13.39, "lowest_sound_speed_in_any_direction_in_km/s": 6.57, "acoustic_impedance_of_a_polycrystal_in_MRayl": 40.4, "Debye_temperature_from_the_elastic_constants_in_K": 1184, "least_lattice_thermal_conductivity_at_300_K_by_Cahill's_model_in_W/(m_K)": 1.72, "lattice_thermal_conductivity_at_300_K_by_Slack's_formula_in_W/(m_K)": 396.0}, "structure": {"cell": {"a": 4.347}, "sites": [["Si", "4a", 0, 0, 0], ["C", "4c", 0.25, 0.25, 0.25]], "relaxed_in": "r²SCAN+D4", "starting_structure": "a measured one from the Crystallography Open Database"}, "notes_on_the_results": {"notes": ["Sound, from the elastic constants by the DFT code's r²SCAN+D4: in a polycrystal 12.45 km/s lengthwise and 7.94 in shear, from a bulk modulus of 230 GPa, a shear modulus of 205 GPa and a density of 3.24 g/cm³. Its acoustic impedance is 40.4 MRayl.", "The three waves' speeds in km/s are 11.33, 9.02 and 9.02 along a. Over all directions they range from 6.57 to 13.39.", "Debye temperature: 1184 K, from a mean speed of 8.65 km/s, which is over the single crystal's directions and weights the slowest waves most.", "Cahill's model gives 1.72 W/(m K) at 300 K for the conductivity that its lattice would have as a glass, which is roughly the least that it could have.", "Slack's formula gives 400 W/(m K) at 300 K, for 2 atoms in the primitive cell and a Grüneisen parameter of 1.13, which is only guessed from Poisson's ratio, 0.16. No scattering of phonons was calculated.", "A scan of these strained cells with the program dftd4 found no sharp step in D4."]}, "run_times": {"this_calculation": ["r²SCAN+D4 relaxation in a fixed cell for the elastic constants, 3 runs (2 atoms, 10×10×10 k-mesh): from 2 s (1 step) to 6 s (3 steps) on 4 vCPUs, summing to 12 s.", "dftd4, D4 dispersion coefficients under strain (2 atoms): 1 s on 4 vCPUs (AMD EPYC).", "Together these used 52 vCPU-seconds."]}}